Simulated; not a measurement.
{"formula": "Sr2Cu9Al", "space_group": "Cmmm", "property": "Bader charges", "method": {"name": "r²SCAN, with Bader's analysis of the density", "program": "our DFT code", "known_error": "In our tests on over 100 crystals, our DFT code's and VASP's mean charges of an element differed by 0.01 e in the median, and by about 0.3 e at most, in perchlorates, where our DFT code's match a calculation with all the electrons."}, "notes": ["Sites are numbered by element in the order of the structure's list, and are given only where an element's atoms differ by 0.05 e or more.", "A Bader charge is not an oxidation state: in a salt it's usually smaller, and in an alloy it also counts how the atoms share the space.", "Our own script averages the atoms' charges, and gives any maximum of the density on a bond between two like atoms of a non-metal or metalloid to those atoms.", "Electrons between the atoms, as in an electride, count as an atom's unless the density has a maximum there."], "values": {"mean_charges_e": {"Sr": 1.33, "Cu": -0.41, "Al": 1.07}, "charges_of_unlike_sites_e": {"Cu1": -0.26, "Cu2": -0.28, "Cu3": -0.5, "Cu4": -0.48}, "mean_basin_volumes_Å3": {"Sr": 17.5, "Cu": 16.1, "Al": 12.1}}, "structure": {"cell": {"a": 5.318, "b": 9.029, "c": 8.015}, "sites": [["Sr", "4k", 0, 0, 0.2421], ["Cu", "2b", 0.5, 0, 0], ["Cu", "4e", 0.25, 0.25, 0], ["Cu", "4f", 0.25, 0.25, 0.5], ["Cu", "8n", 0, 0.3351, 0.248], ["Al", "2c", 0.5, 0, 0.5]], "relaxed_in": "r²SCAN", "starting_structure": "a calculated one, made by putting other elements into a structure from the Materials Project or the Crystallography Open Database and relaxing it with the learned potential PET-OMat"}, "ground_state": {"method": "r²SCAN", "program": "our DFT code", "energy_above_hull_meV_per_atom": 23, "magnetic_order": "none"}, "run_times": {"this_property": ["Our DFT code, r²SCAN single point with Bader charges (12 atoms, 480 k-points): 21 s on 16 vCPUs (AMD EPYC)."]}}